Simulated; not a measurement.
{"formula": "Eu3Au2", "space_group": "R-3", "property": "Mössbauer parameters", "of": {"nucleus": "151Eu"}, "method": {"name": "r²SCAN", "program": "dft", "known_error": "In our tests its isomer shifts missed 26 measured ones by 1.3 mm/s on average, of a range of 14."}, "notes": ["The parameters are for atoms at rest. Velocities are for the γ ray of 21.54 keV. The coupling is eQVzz, for the ground level's tabulated quadrupole moment Q of +903 mb (Stone, IAEA, INDC(NDS)-0833, 2021). A site's number counts its element's sites in the structure's order.", "The isomer shift is against EuF₃, from the density at the nucleus by a straight line that is fitted to the measured shifts of 26 sites. It spreads the shifts of Eu(II) about half as widely again as they are measured. For Eu(III) it has held only in oxides and a fluoride. Beside Cl and Br, r²SCAN left that ion partly divalent, and its shift 4 mm/s too low. We haven't compared this nucleus's calculated couplings with measured ones.", "Spin–orbit coupling is left out, which can move the gradients at and beside Eu and Au. In our tests it moved some heavy elements' by next to nothing, and Bi's in Bi₂Se₃ by over half.", "The gradients are those of the magnetic state, whose order, uneven filling of the orbitals or slight distortion can give a site a gradient or an asymmetry that the structure's symmetry forbids.", "In a metal, Eu that is really trivalent or of intermediate valence can come out too nearly divalent, with a shift that is several mm/s too low.", "Where the asymmetry is near 1, the signs and Vzz's axis say little.", "The remaining notes are on the crystal's structure and ground state.", "r²SCAN puts Eu's filled 4f levels too high, which narrows the gap of a compound of divalent Eu or closes it, and its volume can be 5% too small.", "r²SCAN can choose the wrong magnetic order in a metal."], "structure": {"cell": {"a": 9.278, "c": 17.944}, "sites": [["Eu", "3a", 0, 0, 0], ["Eu", "6c", 0, 0, 0.1999], ["Eu", "18f", 0.0053, 0.2526, 0.5929], ["Au", "18f", 0.022, 0.6119, 0.5687]], "relaxed_in": "r²SCAN", "starting_structure": "a calculated one from the Materials Project"}, "values": {"sites": {"Eu1": {"isomer_shift_mm_per_s": -4.7, "quadrupole_coupling_mm_per_s": 4.39, "Vzz_1e21_V_per_m2": 3.5, "asymmetry": 0, "Vzz_axis": "along c"}, "Eu2": {"isomer_shift_mm_per_s": -5.8, "quadrupole_coupling_mm_per_s": 3.81, "Vzz_1e21_V_per_m2": 3.03, "asymmetry": 0, "Vzz_axis": "along c"}, "Eu3": {"isomer_shift_mm_per_s": -6.8, "quadrupole_coupling_mm_per_s": 7.22, "Vzz_1e21_V_per_m2": 5.75, "asymmetry": 0.88, "Vzz_axis": "at 74° to its shortest bond (to Au)"}}, "mean_isomer_shift_mm_per_s": -6.3}, "ground_state": {"method": "r²SCAN", "program": "dft", "energy_above_hull_meV_per_atom": 0, "magnetic_order": "ferromagnetic"}, "notes_on_the_results": {"notes": ["No hyperfine field is given, since in our tests at Eu and Gd its contact part was 3 to 8 times the whole measured field."]}, "run_times": {"this_property": ["r²SCAN single point with electric field gradients, 2 runs (15 atoms, spin-polarised): 1.7 min (6×6×6 k-mesh) and 3.0 min (484 k-points) on 16 vCPUs (AMD EPYC)."]}}